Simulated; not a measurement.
{"material": "amorphous Si₈₀B₂₀ oxide", "family": "silicate glasses and oxynitrides", "design": {"base": "Si", "second": "B", "second_percent": 20, "third": null, "third_percent": 0, "fourth": null, "fourth_percent": 0, "nitrogen": 0}, "nominal_atomic_percent": {"B": 6.9, "O": 65.52, "Si": 27.59}, "method": "One cell of this glass, which learned potentials quenched from the melt and DFT then relaxed. One cell's values scatter about the glass's. Springs kept the hot anions from pairing. So fast a quench leaves more disorder than a real glass has, and the composition may really crystallise or unmix. VASP then calculated the cells in r²SCAN+rVV10 at one k-point, without spin. A learned potential proposes how the ions follow a strain or a field, and directions in which it slides are pinned. That can leave one cell's modulus a fifth too high. The moduli are Voigt's averages, an upper bound. Neighbours are counted within 1.32 times the cation's usual distance to its three nearest anions, and their means are over the cations. The mean bond length averages each kind of bond's median. The formation energy is from the elements' crystals and molecules, with no correction. The electrons' responses are plain r²SCAN's. The spectrum is of independent electrons on a finer mesh, with the empty bands raised by HSE06's shift. Tauc's line is fitted where α is 30,000 to 200,000 per cm, and no gap is given where it ends well below the cells' lowest transitions. The index is at 633 nm, from ε∞ in a finite field, with that spectrum's dispersion.", "check_against_measurements": {"summary": "Against measurements on dense films and bulk glasses of oxides and oxynitrides, this method's mean error, and its root-mean-square error in a change, were: density 1% low and 5% (45 cases); Young's modulus 18% low and 21% (29 cases); index 1% high and 3% (34 cases); dielectric constant κ 3% low and 37% (76 cases); Tauc gap 13% low and 23% (31 cases, and 1 with no value). Over amorphous materials of all sorts, they were 1% high and 2% for 50 bond lengths, and 1% high and 13% for 53 coordination numbers. No formation energy or thermal conductivity was compared.", "properties": {"density": {"bar": "met", "least_change_taken_as_resolved": "12%"}, "Young's modulus": {"bar": "missed, with an error in a change of 21% (23% among films), against a bar of 11% and 64% for predicting no change", "least_change_taken_as_resolved": "26%"}, "refractive index": {"bar": "missed, with an error in a change of 4.1% among films, against a bar of 3.5% and 19% for predicting no change", "least_change_taken_as_resolved": "7%"}, "dielectric constant κ": {"bar": "missed, with an error in a change of 37% (45% among films), against a bar of 15% and 90% for predicting no change", "least_change_taken_as_resolved": "45%"}, "Tauc gap": {"bar": "missed, with an error in a change of 23%, against a bar of 9% and 39% for predicting no change", "least_change_taken_as_resolved": "26%"}, "mean bond length": {"bar": "missed, with an error in a change of 2.7% among films, against a bar of 2% and 22% for predicting no change", "least_change_taken_as_resolved": "4%"}, "mean coordination number": {"bar": "missed, with an error in a change of 13% (15% among films), against a bar of 10% and 69% for predicting no change", "least_change_taken_as_resolved": "17%"}}}, "atoms_in_the_cell": {"B": 8, "O": 68, "Si": 28}, "density_g_per_cm3": 2.067, "youngs_modulus_gpa": 55.929, "mean_coordination": 3.778, "mean_bond_length_angstrom": 1.575, "formation_energy_ev_per_atom": -2.891, "static_dielectric_constant": 3.492, "refractive_index": 1.443, "tauc_gap_ev": 8.633, "bulk_modulus_gpa": 38.381, "shear_modulus_gpa": 22.245, "electronic_dielectric_constant": 2.063, "hse06_gap_between_levels_at_gamma_ev": 7.549, "failures": [], "structure_from_the_learned_potential": {"cubic_cell_side_angstrom": 11.638, "positions_angstrom": {"B": [[6.581, 9.472, 0.925], [10.225, 5.582, 7.111], [5.076, 11.161, 5.732], [7.225, 0.12, 1.83], [10.225, 3.857, 3.319], [2.093, 2.78, 3.497], [0.612, 10.059, 9.067], [4.344, 1.943, 7.992]], "O": [[7.058, 4.682, 8.779], [3.488, 1.188, 8.768], [8.936, 6.942, 3.788], [1.507, 9.334, 5.266], [5.318, 9.231, 1.392], [2.214, 2.962, 4.825], [11.535, 7.397, 4.303], [6.052, 4.094, 6.48], [8.79, 4.491, 10.659], [8.066, 0.682, 2.769], [10.935, 3.671, 2.166], [7.959, 2.509, 7.588], [3.991, 8.342, 5.038], [2.115, 6.728, 10.49], [3.058, 10.218, 3.37], [1.009, 1.603, 9.655], [0.943, 8.748, 9.227], [8.13, 6.888, 9.957], [8.378, 9.465, 9.427], [4.831, 5.846, 4.826], [9.811, 9.65, 7.232], [1.379, 6.479, 7.997], [7.258, 1.781, 4.963], [8.131, 1.956, 10.11], [4.473, 2.774, 1.403], [3.453, 8.015, 8.612], [6.636, 3.343, 0.111], [1.516, 1.57, 7.068], [8.983, 0.191, 8.421], [6.772, 3.003, 2.709], [5.86, 11.093, 4.575], [10.344, 2.47, 8.779], [3.784, 10.769, 5.868], [4.448, 5.833, 9.657], [11.347, 1.227, 1.262], [8.481, 11.274, 5.628], [5.992, 8.128, 9.232], [7.106, 8.708, 11.567], [2.082, 2.227, 0.569], [10.524, 9.783, 4.746], [5.478, 2.491, 8.522], [7.354, 10.445, 1.503], [5.898, 0.106, 6.707], [4.03, 7.244, 2.692], [10.966, 10.433, 9.4], [0.638, 9.425, 2.786], [7.255, 6.271, 5.719], [5.2, 6.517, 7.292], [9.239, 2.988, 3.715], [1.631, 1.568, 3.055], [9.016, 2.546, 0.822], [0.736, 4.194, 9.212], [1.787, 11.28, 1.259], [1.551, 10.941, 8.594], [11.194, 3.19, 11.207], [11.341, 4.819, 6.896], [4.364, 7.055, 0.189], [6.3, 0.904, 1.178], [9.536, 5.48, 8.279], [9.879, 6.458, 6.135], [2.246, 4.153, 7.083], [6.331, 7.753, 3.806], [8.104, 8.773, 5.437], [3.986, 2.263, 6.695], [2.712, 8.883, 1.14], [3.138, 4.66, 0.133], [10.59, 4.91, 4.089], [2.457, 3.783, 2.629]], "Si": [[6.624, 3.42, 7.835], [10.622, 2.639, 0.957], [4.789, 7.295, 4.096], [3.066, 9.664, 4.897], [7.395, 8.322, 10.032], [3.493, 6.008, 10.964], [6.03, 2.504, 1.356], [11.629, 2.854, 9.7], [7.882, 2.142, 3.511], [5.818, 5.637, 6.103], [9.25, 9.854, 5.738], [9.52, 10.325, 8.671], [8.138, 3.121, 11.216], [2.029, 9.954, 2.136], [1.972, 7.529, 9.078], [10.278, 6.41, 4.552], [3.03, 3.415, 1.143], [0.224, 8.988, 4.296], [7.662, 7.434, 4.671], [4.82, 7.131, 8.712], [8.889, 1.764, 8.697], [8.374, 5.413, 9.39], [1.035, 4.919, 7.804], [2.464, 2.712, 6.374], [1.31, 1.148, 1.51], [4.131, 8.132, 1.343], [1.896, 0.883, 8.512], [7.02, 0.276, 5.471]]}}, "structure_relaxed_by_dft": {"cubic_cell_side_angstrom": 11.635, "positions_angstrom": {"B": [[6.586, 9.478, 0.921], [10.231, 5.571, 7.105], [5.075, 11.161, 5.757], [7.216, 0.14, 1.832], [10.227, 3.851, 3.32], [2.073, 2.788, 3.497], [0.599, 10.056, 9.062], [4.352, 1.925, 7.987]], "O": [[7.061, 4.675, 8.771], [3.492, 1.165, 8.757], [8.949, 6.942, 3.783], [1.515, 9.335, 5.274], [5.324, 9.219, 1.384], [2.217, 2.958, 4.824], [11.554, 7.397, 4.297], [6.049, 4.082, 6.474], [8.79, 4.492, 10.655], [8.049, 0.7, 2.783], [10.939, 3.627, 2.175], [7.965, 2.506, 7.576], [4.004, 8.345, 5.05], [2.111, 6.732, 10.477], [3.074, 10.215, 3.38], [1.022, 1.6, 9.665], [0.938, 8.747, 9.214], [8.121, 6.884, 9.947], [8.364, 9.454, 9.407], [4.833, 5.841, 4.823], [9.825, 9.661, 7.233], [1.361, 6.476, 7.987], [7.247, 1.787, 4.976], [8.111, 1.97, 10.101], [4.457, 2.795, 1.418], [3.445, 8.004, 8.585], [6.627, 3.367, 0.12], [1.516, 1.585, 7.073], [8.961, 0.185, 8.432], [6.755, 3.022, 2.721], [5.861, 11.082, 4.594], [10.344, 2.453, 8.784], [3.781, 10.769, 5.892], [4.437, 5.828, 9.641], [11.33, 1.198, 1.234], [8.48, 11.266, 5.627], [5.978, 8.127, 9.242], [7.121, 8.713, 11.563], [2.071, 2.227, 0.572], [10.527, 9.775, 4.744], [5.482, 2.484, 8.521], [7.342, 10.465, 1.496], [5.907, 0.123, 6.727], [4.038, 7.25, 2.696], [10.952, 10.427, 9.415], [0.653, 9.434, 2.793], [7.271, 6.242, 5.703], [5.233, 6.521, 7.286], [9.217, 3.015, 3.723], [1.587, 1.58, 3.054], [9.004, 2.544, 0.818], [0.735, 4.187, 9.199], [1.808, 11.283, 1.268], [1.527, 10.941, 8.574], [11.19, 3.186, 11.204], [11.343, 4.796, 6.884], [4.359, 7.041, 0.188], [6.29, 0.928, 1.184], [9.537, 5.472, 8.27], [9.904, 6.461, 6.129], [2.268, 4.157, 7.083], [6.339, 7.751, 3.816], [8.12, 8.754, 5.454], [3.993, 2.245, 6.686], [2.719, 8.881, 1.141], [3.116, 4.659, 0.122], [10.606, 4.916, 4.07], [2.427, 3.795, 2.625]], "Si": [[6.626, 3.411, 7.829], [10.612, 2.62, 0.949], [4.794, 7.295, 4.101], [3.076, 9.663, 4.912], [7.388, 8.317, 10.03], [3.483, 6.004, 10.953], [6.014, 2.527, 1.363], [11.632, 2.847, 9.7], [7.867, 2.161, 3.525], [5.826, 5.626, 6.095], [9.256, 9.851, 5.741], [9.513, 10.322, 8.675], [8.124, 3.13, 11.214], [2.047, 9.955, 2.141], [1.961, 7.527, 9.061], [10.297, 6.41, 4.543], [3.012, 3.424, 1.145], [0.237, 8.989, 4.299], [7.675, 7.425, 4.672], [4.817, 7.128, 8.7], [8.883, 1.76, 8.696], [8.377, 5.411, 9.382], [1.04, 4.911, 7.791], [2.475, 2.714, 6.368], [1.296, 1.144, 1.508], [4.137, 8.125, 1.34], [1.895, 0.879, 8.509], [7.02, 0.278, 5.479]]}}, "run_times": ["melt and quench on the learned potential PET-MAD-S 1.6 (with VASP's single points, to correct its pressure), 6 runs (96 to 104 atoms): 5,919 to 7,232 s each on 4 vCPUs (AMD EPYC).", "r²SCAN+rVV10 relaxation in VASP, 6 runs (96 to 104 atoms): 268 to 739 s each on 16 vCPUs (AMD EPYC, Intel Xeon).", "r²SCAN response to a field in VASP, 4 runs (96 to 104 atoms): 901 to 1,893 s each on 16 vCPUs (AMD EPYC).", "r²SCAN+rVV10 force constants in VASP, 4 runs (96 to 104 atoms): 588 to 1,192 s each on 16 vCPUs (AMD EPYC).", "r²SCAN+rVV10 elastic constants in VASP, 6 runs (96 to 104 atoms): 375 to 1,231 s each on 16 vCPUs (AMD EPYC).", "HSE06 levels in VASP, 4 runs (96 to 104 atoms): 109 to 190 s each on 16 vCPUs (AMD EPYC).", "r²SCAN optical spectrum in VASP, 4 runs (96 to 104 atoms): 371 to 761 s each on 16 vCPUs (AMD EPYC).", "r²SCAN response to a field in VASP (again, by damped steps, as the Born charges had missed their sum rule), 2 runs (99 to 104 atoms): 1,239 to 1,521 s each on 16 vCPUs (AMD EPYC, Intel Xeon)."]}